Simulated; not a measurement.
{"series": "Capture at the levels of F_C–Ga_Si in 4H-SiC", "what_changes": "the charge", "about": "These values are gathered from the members' own records, and the series may have further members that aren't given here. A pair of members is compared in the methods that have both. The methods disagree on it if two put it in opposite orders, each by more than any stated margin, and it's otherwise too close to tell if one is within that margin. Signs are counted likewise. A percentage is null where the mean size is within the margin. Agreement between methods doesn't show that they're right.", "quantities": [{"quantity": "the level above the valence band, in eV", "methods_and_checks": ["DFT, in supercells of 120 to 224 sites, with the screened hybrid HSE06, r²SCAN with 1/ε∞ of exact exchange (DD-r²SCAN), the middle-range hybrid HISS and plain r²SCAN. Each has its own band edges and its own curves, along the line between the two charges' minima. A small v is a vacancy. HSE06's levels passed their lab check, missing 55 measured ones, mostly in Si, Ge and GaN, by 0.13 eV on average (10% of the gap), while HISS's and r²SCAN's failed it. HSE06's differences within a host missed by 0.14 eV, nearly their own mean size, its only three in oxides were about 0.4 eV too shallow, and no gate oxide or silicon nitride was checked."], "members": [{"member": "(+2/+1)", "note": "It lies on the hexagonal site of Si and the quasi-cubic site of C. +1 is never the stable charge. Its own record has further notes.", "HSE06": 1.65, "DD-r²SCAN": 1.75, "HISS": 2.01, "r²SCAN": 1.21}, {"member": "(+1/0)", "note": "It lies on the hexagonal site of Si and the quasi-cubic site of C. +1 is never the stable charge. Its own record has further notes.", "HSE06": 1.56, "DD-r²SCAN": 1.72, "HISS": 1.95, "r²SCAN": 1.19}], "agreement": {"margin": 0.03, "all methods": {"on_each_member's_sign": {"disagree": 0}, "on_each_pair's_order": {"agree": 0, "disagree": 0}}, "DD-r²SCAN against HSE06": {"on_each_member's_sign": {"disagree": 0}, "on_each_pair's_order": {"agree": 0, "disagree": 0}, "mean_difference": 0.13, "mean_absolute_difference_as_percent_of_the_mean_size": 8.1, "mean_absolute_difference_in_changes_between_members_as_percent_of_their_mean_size": 66.7}, "HISS against HSE06": {"on_each_member's_sign": {"disagree": 0}, "on_each_pair's_order": {"disagree": 0}, "mean_difference": 0.375, "mean_absolute_difference_as_percent_of_the_mean_size": 23.4, "mean_absolute_difference_in_changes_between_members_as_percent_of_their_mean_size": 33.3}, "r²SCAN against HSE06": {"on_each_member's_sign": {"disagree": 0}, "on_each_pair's_order": {"agree": 0, "disagree": 0}, "mean_difference": -0.405, "mean_absolute_difference_as_percent_of_the_mean_size": 25.2, "mean_absolute_difference_in_changes_between_members_as_percent_of_their_mean_size": 77.8}}}, {"quantity": "the mean of the two charges' relaxation energies, in eV", "methods_and_checks": ["DFT, in supercells of 120 to 224 sites, with the screened hybrid HSE06, r²SCAN with 1/ε∞ of exact exchange (DD-r²SCAN), the middle-range hybrid HISS and plain r²SCAN. Each has its own band edges and its own curves, along the line between the two charges' minima. A small v is a vacancy. These missed their lab check: 20 in HSE06, mostly in GaN, were too large by 0.17 eV on average (53% of their mean), as an offset and not a factor, though changes within a host were good to 28%."], "members": [{"member": "(+2/+1)", "note": "It lies on the hexagonal site of Si and the quasi-cubic site of C. +1 is never the stable charge. Its own record has further notes.", "HSE06": 0.62, "DD-r²SCAN": 0.71, "HISS": 0.76, "r²SCAN": 0.59}, {"member": "(+1/0)", "note": "It lies on the hexagonal site of Si and the quasi-cubic site of C. +1 is never the stable charge. Its own record has further notes.", "HSE06": 0.98, "DD-r²SCAN": 1.02, "HISS": 1.12, "r²SCAN": 0.91}], "agreement": {"margin": 0.03, "all methods": {"on_each_member's_sign": {"disagree": 0}, "on_each_pair's_order": {"disagree": 0}}, "DD-r²SCAN against HSE06": {"on_each_member's_sign": {"disagree": 0}, "on_each_pair's_order": {"disagree": 0}, "mean_difference": 0.065, "mean_absolute_difference_as_percent_of_the_mean_size": 8.1, "mean_absolute_difference_in_changes_between_members_as_percent_of_their_mean_size": 13.9}, "HISS against HSE06": {"on_each_member's_sign": {"disagree": 0}, "on_each_pair's_order": {"disagree": 0}, "mean_difference": 0.14, "mean_absolute_difference_as_percent_of_the_mean_size": 17.5, "mean_absolute_difference_in_changes_between_members_as_percent_of_their_mean_size": 0.0}, "r²SCAN against HSE06": {"on_each_member's_sign": {"disagree": 0}, "on_each_pair's_order": {"disagree": 0}, "mean_difference": -0.05, "mean_absolute_difference_as_percent_of_the_mean_size": 6.2, "mean_absolute_difference_in_changes_between_members_as_percent_of_their_mean_size": 11.1}}}, {"quantity": "the classical barrier to capturing a hole, in eV, where the level is in the gap and the curves give one under 2.5", "methods_and_checks": ["DFT, in supercells of 120 to 224 sites, with the screened hybrid HSE06, r²SCAN with 1/ε∞ of exact exchange (DD-r²SCAN), the middle-range hybrid HISS and plain r²SCAN. Each has its own band edges and its own curves, along the line between the two charges' minima. A small v is a vacancy. These missed their lab check: half of 16 in HSE06 were 0.12 to 2.3 eV where the measured activation energy is under 0.09, so a high one doesn't show that the real capture is slow."], "members": [{"member": "(+2/+1)", "note": "It lies on the hexagonal site of Si and the quasi-cubic site of C. +1 is never the stable charge. Its own record has further notes."}, {"member": "(+1/0)", "note": "It lies on the hexagonal site of Si and the quasi-cubic site of C. +1 is never the stable charge. Its own record has further notes. HSE06's, DD-r²SCAN's and r²SCAN's rest on an extended curve.", "HSE06": 0.05, "r²SCAN": 0.01}]}]}